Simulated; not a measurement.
{"film": "amorphous InGaZnO₄ (cooled at 3 K/ps)", "defect": "one added F", "series": "Added F atoms in amorphous InGaZnO₄ (cooled at 3 K/ps), from site to site", "method": "Plane-wave PAW DFT in our DFT code, at the one k-point (¼, ¼, ¼) and at the film's own fixed lattice. r²SCAN found the structures, with the middle of a smooth cutoff at 330 eV in the searches and then at 540 eV. HSE06, DD-PBE0 and HISS are single points at those structures, at 510 eV. DD-PBE0 has 1/ε∞ = 0.275 of exact exchange, by the film's calculated ε∞, and HISS is a double range-separated hybrid. An even number of electrons was relaxed without spin, and then tested for a lower magnetic state in r²SCAN, but not in the hybrids. \"HSE06, relaxed\" is no single point, but has each structure converged again in HSE06. At each charge DFT relaxed starting structures about the site. Where a first round of those gave a form of the wanted sort, with an even number of electrons, a learned potential proposed more. The lowest form of that sort was taken, which needn't be the lowest in the cell. Where hops were searched, it then settled, step by step, into any lower minimum that it reaches with its charge kept, either over less than 0.2 eV or, if that minimum is no hop away, by a way no higher than its lowest hop. The film wasn't annealed about it. Only the ion F⁻ was searched, between the film's atoms or in the place of an O that it pushes out. The first starts lay within about 3.5 Å of the chosen O, and were followed wherever they relaxed to. A formation energy has the Fermi level at the same method's conduction edge, counts F from ½F₂ at rest, and has Kumagai and Oba's correction for a charge's images. The edges are from a 2×2×2 mesh through Γ. Electrons that spread over more than a quarter of the atoms are the band's, and give no value. Atoms' charges and spins, lengths and harmonic wavenumbers are r²SCAN's, the last with all but the defect's own atoms held. A free energy adds the ideal gases, those atoms' modes and an O₂'s spin states, less the chosen O's three modes for each O of the film that those atoms include or replace, and no other change in the film's vibrations or edges. To see whether the glass itself had relaxed, each of r²SCAN's forms was undone and relaxed, which can miss a gain. A form one hop away wasn't, and may include one. It's the end of a hop that was recorded, and others may end lower. In, Ga and Zn count as bonded to O, F or N within 2.65, 2.35 and 2.5 Å, and to Cl within 0.35 more. Two anions are bonded within 2.1 Å, or 2.3 with Cl. A metal's count of O leaves out an added O₂. Its bond to O is broken or made if it passes that length by 0.15 Å on both sides. Coordinates are in Å from the middle of the defect's anions, or from the O that has most of a lone hole, as are a form's distances to the chosen site and to other forms. The film's change leaves out any atom that is added or taken out, with its bonds.", "film's_making": "The film is modelled by 8 cubic, periodic and stoichiometric cells of 168 atoms, with no surface and no hydrogen of their own. A learned potential cooled each from a melt, at 3 K/ps from 1,900 to 700 K, at no pressure. r²SCAN relaxed the cells to zero pressure, though a cube keeps a shear stress of about 1 GPa, and aged them: it put a vacancy (neutral, and +2) or a proton at each O, or a hydride beside each metal atom, relaxed, undid that and relaxed again, and kept any form that was over 0.04 eV lower with no O–O or metal–metal bond. A wider search can still find lower ones. A sputtered or ALD film isn't made so, and its structure may differ.", "known_errors": "At 30 sites of ten such defects in three compositions, r²SCAN's search was repeated with up to twice the starts and other random shakes. Of their 55 forms, 51 kept their energy within 0.05 eV. The other four differed by 0.3 to 0.5 eV (20 to 35% of r²SCAN's mean gap), two each way, so a search can miss a lower form. In cells four times as large, relaxed again in r²SCAN at the lower cutoff and with no new search, 55 formation energies moved by 0.13 eV, and 39 levels by 0.12 (root mean squares; both about 9% of that gap). Those of charged added O, of two holes and of two trapped electrons moved by up to 0.5. At the same structures, 16 r²SCAN levels differed in VASP by 0.04 eV, and 47 formation energies by 0.08 (root mean squares; 3 and 6% of that gap).", "lab_check": "No energy or level of this defect in an amorphous film was compared with a measurement, so those and their trends with composition are unchecked. In crystals, the enthalpies of making ZnF₂ and GaF₃ from their metals' oxides and F₂, with O₂ given off, were compared with measured ones, at 298 K and with r²SCAN's harmonic modes. HSE06's were 2.5% off (0.05 eV for each F; a root mean square), within our bar of 0.2 eV, r²SCAN's and DD-PBE0's 3%, and HISS's 6%. HSE06's gap of amorphous InGaZnO₄ is 21% under measured ones, and DD-PBE0's and HISS's are 8 to 9% over.", "cell": {"atoms": "In24 Ga24 Zn24 O96", "side_Å": 12.9, "film's_density_g/cm³": 5.88}, "site": "cell 6, site 148, an O that was chosen at random, apart from its cell's others", "cell's_gap_eV": {"r²SCAN": 1.44, "HSE06": 2.57, "DD-PBE0": 3.51, "HISS": 3.5, "HSE06, relaxed": 2.64}, "calculated_static_permittivity_in_the_correction": 12.8, "charges": [{"charge": "−1", "starting_structures": "45", "it_is": "a fluoride ion", "its_anions": [{"atom": "F", "its_metals_(and_how_many_O_each_has)": "Zn at 2.06 Å (4 O), Zn at 2.08 Å (3 O)", "Bader_charge_e": -0.81}], "from_the_chosen_site_Å": 4.84, "film's_change": {"furthest_move": "O by 0.45 Å"}, "atoms_within_3.5_Å_xyz": "F 0.00 0.00 0.00; Zn -1.09 -1.25 1.22; Zn -1.68 0.81 -0.92; O 0.96 -0.07 -2.37; O -0.17 -2.63 0.09; O -1.33 2.35 0.15; In 0.31 -1.97 -1.85; O -2.68 -0.73 -0.10; In 2.49 0.74 -1.07; O 2.13 1.81 0.84; O -1.64 0.38 2.44; In 0.68 3.20 0.14; Ga -1.73 2.19 1.91; O 1.48 2.56 -1.80", "its_own_atoms'_wavenumbers_cm⁻¹": [311, 282, 204], "formation_energy_eV": {"r²SCAN": -2.87, "HSE06": -2.84, "DD-PBE0": -3.28, "HISS": -3.44, "HSE06, relaxed": -2.87}, "of_which_the_images'_correction_in_r²SCAN_eV": 0.11, "to_add_for_a_free_energy_eV": {"against": "1 bar of F₂", "100 °C": 0.32, "250 °C": 0.44}}], "note_on_the_runs": "A run of rough relaxations has up to four, with the time of all and the steps of the longest.", "run_times": ["rough r²SCAN relaxations of a search, in our DFT code, 13 runs (168 to 169 atoms): 74 to 1,245 s each on 4 vCPUs (AMD EPYC, Intel Xeon).", "relaxations with a learned potential, and not DFT (169 atoms): 7 s on one shared H100.", "r²SCAN relaxation and single point, in our DFT code, 2 runs (168 to 169 atoms): 199 to 354 s each on 8 vCPUs (AMD EPYC, Intel Xeon).", "single points in HSE06, DD-PBE0, HISS, with the search for lower states, in our DFT code (169 atoms): 44 s on one H100.", "HSE06 relaxation and single point, in our DFT code (169 atoms): 34 s on one H100.", "r²SCAN force constants by finite differences, in our DFT code, 2 runs (168 to 169 atoms): 191 to 411 s each on 8 vCPUs (AMD EPYC, Intel Xeon).", "the molecule F₂ in each method, with its modes, in our DFT code (2 atoms): 213 s on 8 vCPUs (Intel Xeon).", "rough r²SCAN relaxations of a search, in our DFT code (168 atoms): 52 s on 8 vCPUs (AMD EPYC).", "single points in HSE06, DD-PBE0, HISS, with the search for lower states, in our DFT code (168 atoms): 43 s on one H200.", "HSE06 relaxation and single point, in our DFT code (168 atoms): 27 s on one H200.", "single points in r²SCAN, HSE06, DD-PBE0, HISS, with the search for lower states, in our DFT code (168 atoms): 142 s on one H200.", "single points in HSE06, with the search for lower states, in our DFT code (168 atoms): 34 s on one H200."]}